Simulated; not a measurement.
{"formula": "LaNiO2", "space_group": "P4/mmm", "property": "the thermal expansion, the Grüneisen parameter, and the volume and bulk modulus when warm", "method": {"name": "quasi-harmonic phonons, starting from the crystal as relaxed in r²SCAN+U (U = 2.4 eV on Ni)", "program": "The DFT code; the learned potential PET-OMat; the learned potential PET-MAD", "settings": {"functional": "r2SCAN+U", "axes": false}, "run_in": "r²SCAN+U", "by_quantity": ["bulk modulus: r²SCAN+U, Reuss's bound at 300 K", "Grüneisen parameter: r²SCAN+U, quasi-harmonic to first order, at 300 K", "heat capacity: r²SCAN+U, quasi-harmonic to first order, at constant pressure, with the electrons' part, if any, at 300 K", "linear thermal expansion: r²SCAN+U, quasi-harmonic to first order, at 300 K; a mean over directions", "mean linear thermal expansion: r²SCAN+U, quasi-harmonic to first order; a mean over directions"], "in_general": "Phonons at a few wavevectors are calculated with the crystal pulled and pushed, after relaxing it in the chosen functional. Grüneisen's relation gives the expansion, at the volume of 0 K. Further anharmonicity and magnetic disorder are left out. For 50 simple crystals at 300 K, PBEsol and r²SCAN were typically 5–10% off measurement, and one time in ten a quarter off (Adachi, 2009; Corruccini and Gniewek, 1961; others). The DFT code gives the forces and stresses. Our own scripts take the compliance and the phonons by finite differences, and sum over the modes. Learned potentials, on structures that they relaxed, usually guide the choice of wavevectors and swelling.", "caveats": ["Learned potentials only chose its wavevectors and screened its stability.", "Here the full approximation takes each frequency as a straight line in the strain. In our test on seven cubic crystals, a fifth to a third of its rise over the first-order value came from that simplification.", "This first-order formula was chosen here over the full quasi-harmonic one because it matched measured expansions better, and this crystal may have been among those compared."]}, "caution": "Some of these results are doubtful; see the notes after them.", "values": {"mean_linear_thermal_expansion_at_300_K_by_r²SCAN+U_in_10⁻⁶/K": 13.2, "mean_linear_thermal_expansion_from_300_to_1000_K_by_r²SCAN+U_in_10⁻⁶/K": 14.3, "mean_Grüneisen_parameter_at_300_K_by_r²SCAN+U": 2.18, "thermal_pressure_coefficient_at_300_K_by_r²SCAN+U_in_MPa/K": 5.88, "Reuss_bulk_modulus_at_300_K_by_r²SCAN+U_in_GPa": "143.9 (and 152.1 at 0 K without vibrations)", "heat_capacity_at_constant_pressure_at_300_K_by_r²SCAN+U_in_J/(K·mol_of_atoms)": 22.2, "volume_at_300_K_with_vibrations_by_r²SCAN+U_in_Å³_per_atom": "13.45 (and 13.25 without them)", "mean_linear_thermal_expansion_at_300_K_in_the_full_quasi-harmonic_approximation_by_r²SCAN+U_in_10⁻⁶/K": 14.4, "share_of_the_positive_part_of_the_expansion_at_300_K_that_modes_with_a_negative_Grüneisen_parameter_cancel_by_r²SCAN+U_in_%": 0}, "structure": {"cell": {"a": 3.984, "c": 3.339}, "sites": [["La", "1a", 0, 0, 0], ["Ni", "1d", 0.5, 0.5, 0.5], ["O", "2e", 0, 0.5, 0.5]], "relaxed_in": "r²SCAN+U (U = 2.4 eV on Ni)", "starting_structure": "a calculated one from the Materials Project"}, "notes_on_the_results": {"notes": ["Thermal expansion, quasi-harmonic to first order, in the DFT code with r²SCAN+U. The phonons are frozen waves at 2 special wavevectors, in supercells of up to 16 atoms, with the crystal pulled and pushed by up to 0.8%. The wavevectors were chosen by the learned potential PET-MAD, which gives 12.5 × 10⁻⁶/K for the mean coefficient, on a structure that the potential relaxed and DFT didn't. In our tests such a set typically missed a denser one's mean coefficient by 1%, and one time in ten by 4%.", "At 300 K the mean linear coefficient is 13.2 × 10⁻⁶/K. The mean coefficient is 7.8 at 100 K, 11.8 at 200 K, 13.9 at 400 K, 14.2 at 500 K, 14.5 at 700 K and 14.7 at 1000 K, and averages 14.3 from 300 to 1000 K. By 1300 K its mean length has changed by over 1.7%, beyond which this first-order theory isn't trusted. At face value, and if the crystal stays solid, it gives 14.8 at 1300 K. The modes and the stiffness are kept as at 0 K, so a real crystal's coefficient usually rises further when hot.", "At 300 K the coefficient is the mean Grüneisen parameter, 2.18, times the heat capacity, 2.70 J/(K cm³), over three times the bulk modulus, 148.2 GPa by Reuss's bound, all at the volume that zero-point motion gives at 0 K. The first two multiply to the thermal pressure coefficient, by which the pressure rises at fixed volume: 5.88 MPa/K. The full quasi-harmonic approximation, which lets the crystal soften as it swells, gives 14.4 × 10⁻⁶/K, which is no surer. Here the full approximation takes each frequency as a straight line in the strain. In our test on seven cubic crystals, a fifth to a third of its rise over the first-order value came from that simplification.", "The lowest third of the modes, at 107 cm⁻¹ on average and with 59% of their kinetic energy on La, have a Grüneisen parameter of 2.50, and add 5.7 × 10⁻⁶/K to the mean coefficient. For the middle third (221 cm⁻¹, 51% on O) those are 2.24 and 4.8, and for the highest (425 cm⁻¹, 90% on O) 1.68 and 2.8. In our test, a finer set of wavevectors typically moved such a parameter by under 0.1, but by up to 0.4, and a frequency by up to 6%. No mode at these wavevectors has a negative Grüneisen parameter.", "Zero-point motion changes the static crystal's volume by +0.71%, and warming to 300 K by a further +0.79%, which makes 13.45 Å³ per atom. That takes the bulk modulus from the static crystal's 152.1 GPa to 143.9. The heat capacity at 300 K is 21.7 J/(K·mol of atoms) at constant volume, and 22.2 at constant pressure. Of each, 0.1 is the electrons'.", "The calculated modes' frequencies follow, in cm⁻¹ at the volume of 0 K, with each one's Grüneisen parameter under an even pressure in brackets. At q = (1/4, 1/4, 0), which stands for 50.0% of the zone: 62 (3.91), 96 (2.08), 123 (2.00), 124 (1.65), 188 (3.99), 197 (3.21), 218 (1.37), 241 (2.10), 250 (1.91), 422 (1.47), 465 (1.79), 572 (1.43). At q = (1/4, 1/4, 1/2), which stands for 50.0% of the zone: 75 (1.77), 88 (3.89), 111 (1.21), 174 (3.49), 190 (1.59), 234 (1.60), 250 (2.12), 265 (2.17), 307 (1.69), 329 (1.53), 460 (1.79), 578 (1.36). Here q is in the reciprocal axes of the conventional cell.", "In DFT the crystal is stable at the wavevectors that were calculated, near the volume that zero-point motion gives it, and hasn't been tested elsewhere. The electrons are smeared by 0.25 eV, which can hide an instability that comes from states near the Fermi level. The crystal is stable throughout the zone in the learned potential PET-MAD, on a structure that the potential relaxed and DFT didn't. Left out are defects, melting and other changes of phase, and any anharmonicity beyond the modes' shift with strain. The spins keep their order at 0 K, so what its loss does to the volume, which makes Invar and other magnets shrink, is left out too. The wavevectors were chosen without spins, as the moments are small."], "on_the_method": {"caveats": ["The wavevectors were chosen by the learned potential PET-MAD, which gives 12.5 × 10⁻⁶/K for the mean coefficient, on a structure that the potential relaxed and DFT didn't. In our tests such a set typically missed a denser one's mean coefficient by 1%, and one time in ten by 4%.", "For the middle third (221 cm⁻¹, 51% on O) those are 2.24 and 4.8, and for the highest (425 cm⁻¹, 90% on O) 1.68 and 2.8. In our test, a finer set of wavevectors typically moved such a parameter by under 0.1, but by up to 0.4, and a frequency by up to 6%."]}}, "run_times": {"this_calculation": ["The learned potential PET-OMat, relaxation, and quasi-harmonic phonons in supercells (4-atom unit cell): 34 s on 4 vCPUs (Intel Xeon).", "The learned potential PET-MAD, relaxation, and quasi-harmonic phonons in supercells (4-atom unit cell): 49 s on 4 vCPUs (Intel Xeon).", "r²SCAN+U single point, 16 runs (spin-polarised): from 13 s (8 atoms, 1,200 k-points) to 1.7 min (16 atoms, 150 k-points) on 16 vCPUs, summing to 10 min.", "Together these used 2.8 vCPU-hours."]}}